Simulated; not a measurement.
{"formula": "Ba6Bi2SbI3", "space_group": "C2/m", "property": "relaxed structure and formation energy", "method": {"name": "r²SCAN+rVV10", "program": "our DFT code"}, "notes": ["A learned potential took the relaxation's first steps, and DFT finished it. No distortion of lower symmetry was looked for, except any that an order of spins or orbitals brings, so the crystal may be unstable against one.", "The values with spin–orbit coupling rest on a further run, with no atom moved. All the others leave it out. In our tests on six compounds, our DFT code and VASP differed by 0.01 eV per atom on average in the coupling's effect on the formation energy.", "The hull is built from a list of measured and predicted phases of these elements, in the same method. Most of those were relaxed by a learned potential and then loosely by DFT, which in a few left the potential's cell as it was.", "Without spin–orbit coupling, which lowers free atoms of Tl, Pb, Bi and Po, the cohesive energy is too high.", "A label such as Ba1 counts that element's sites, in the structure's order.", "Our list of phases has no other structure of this formula, so none was compared.", "Its two gaps alone don't show whether spin–orbit coupling has inverted the bands.", "Without spin–orbit coupling, the gap in r²SCAN+rVV10 of a compound of Pb, Bi or Po can be far wider than the real one, as it is in PbTe and Bi₂Te₃.", "With spin–orbit coupling a gap in r²SCAN+rVV10 is usually too narrow, unless the bands are inverted, so it needn't be nearer the real one than the gap without."], "values": {"formation_energy_eV_per_atom": -1.611, "energy_above_hull_meV_per_atom": 0, "cohesive_energy_eV_per_atom": 3.74, "band_gap_eV": 1.1, "gap_is_direct": false, "least_direct_gap_eV": 1.17, "density_g_per_cm3": 5.27, "volume_Å3_per_atom": 45.78, "magnetic_order": "none", "formation_energy_with_spin_orbit_eV_per_atom": -1.6, "band_gap_with_spin_orbit_eV": 0.72, "least_direct_gap_with_spin_orbit_eV": 0.88, "dimensions_of_bonding": 3, "is_polar": false, "nearest_neighbours_Å": {"Ba–Sb": 3.43, "Ba–Bi": 3.46, "Ba–I": 3.71}, "neighbours": {"Ba1": "1 Sb at 3.43 Å, 2 Bi at 3.46 Å and 3 I (2 at 3.71 and 1 at 3.74 Å)", "Ba2": "1 Sb at 3.43 Å, 2 Bi at 3.46 Å and 3 I (2 at 3.71 and 1 at 3.73 Å)", "Bi": "6 Ba at 3.46 Å [octahedron, angles 84 to 95°]", "Sb": "6 Ba at 3.43 Å [octahedron, angles 85 to 95°]", "I1": "6 Ba (4 at 3.71 and 2 at 3.74 Å) [IBa₆ octahedron, angles 86 to 94°]", "I2": "6 Ba (4 at 3.71 and 2 at 3.73 Å) [IBa₆ octahedron, angles 86 to 94°]"}, "lowest_mixture_of_other_formulas": [{"formula": "Ba8Bi3SbI4", "space_group": "R-3m", "share_of_atoms": 0.8, "formation_energy_eV_per_atom": -1.604, "structure_is_from": "Alexandria"}, {"formula": "Ba6BiSb2I3", "space_group": "C2/m", "share_of_atoms": 0.2, "formation_energy_eV_per_atom": -1.64, "structure_is_from": "Alexandria"}], "energy_above_that_mixture_meV_per_atom": 0}, "structure": {"cell": {"a": 8.811, "b": 15.259, "c": 8.685, "beta": 109.76}, "sites": [["Ba", "4i", 0.2567, 0, 0.7786], ["Ba", "8j", 0.2391, 0.1652, 0.2215], ["Bi", "4g", 0, 0.3333, 0], ["Sb", "2a", 0, 0, 0], ["I", "2d", 0, 0.5, 0.5], ["I", "4h", 0, 0.167, 0.5]], "relaxed_in": "r²SCAN+rVV10", "before_relaxation": {"source": "a calculated one from the Alexandria database", "space_group": "C2/m", "cell": {"a": 8.884, "b": 15.385, "c": 8.911, "beta": 109.42}, "sites": [["Ba", "4i", 0.2565, 0, 0.7813], ["Ba", "8j", 0.2377, 0.1647, 0.2189], ["Bi", "4g", 0, 0.3333, 0], ["Sb", "2a", 0, 0, 0], ["I", "2d", 0, 0.5, 0.5], ["I", "4h", 0, 0.167, 0.5]]}}, "notes_on_the_results": {"notes": ["Through its 3 I, each Ba shares edges with 3 Ba, and corners with 9 Ba (Ba–I–Ba 86 to 180°). That count leaves out Bi and Sb.", "The formation energy is relative to bcc Ba, rhombohedral Bi, rhombohedral Sb and solid I₂.", "The relaxed crystal is itself among the listed phases, one from Alexandria.", "No moments survive from a start with parallel spins.", "The band gap is indirect, from Γ to the zone-boundary point k = (0.5, 0.5, −0.5). The least direct gap lies at the zone-boundary point k = (0.5, 0.5, −0.5). Here k is in the reciprocal axes of the conventional cell."], "on_the_method": {"known_error": "On compounds with a large volume per atom in our tests, it missed measured formation enthalpies by 0.06 eV per atom and volumes by 1.7% on average. Its competing phases and elements may have used any of our builds. Put on one zero, their energies agreed within 0.13 meV per atom in nine of ten, but about one magnetic run in fifty ended in another state."}}, "run_times": {"relaxation_and_ground_state": ["The learned potential PET-MAD, first guess at the structure, which DFT may not use (12 atoms): 9 s on 4 vCPUs (AMD EPYC).", "Our DFT code, r²SCAN+rVV10 single point (12 atoms, 3×3×3 k-mesh, spin-polarised): 5 s on 16 vCPUs (AMD EPYC).", "Our DFT code, r²SCAN+rVV10 single point (12 atoms, 18 k-points): 22 s on 4 vCPUs (Intel Xeon).", "Our DFT code, r²SCAN+rVV10 relaxation, 2 runs (12 atoms): 13 s (3×3×3 k-mesh, 5 steps) and 25 s (80 k-points, 2 steps) on 16 vCPUs (Intel Xeon).", "Our DFT code, r²SCAN+rVV10 single point with band energies, 2 runs (12 atoms, 3×3×3 k-mesh): 16 s (bands at 52 k-points) and 22 s (bands at 43 k-points) on 16 vCPUs (Intel Xeon).", "Our DFT code, r²SCAN+rVV10 single point with band energies (12 atoms, 3×3×3 k-mesh, bands at 10 k-points): 31 s on 4 vCPUs (Intel Xeon).", "Our DFT code, r²SCAN+rVV10+SOC single point with band energies, 2 runs (12 atoms, 18 k-points): 15 s (with a search for the band edges over many further k-points) and 35 s (bands at 10 k-points) on 16 vCPUs.", "Together these used 39 vCPU-minutes."]}}